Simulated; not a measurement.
{"formula": "AuOCl", "space_group": "R-3", "property": "spin–orbit splittings at the band edges", "method": {"name": "r²SCAN with spin–orbit coupling", "program": "dft", "known_error": "In our tests on 11 semiconductors with no atom heavier than tellurium, r²SCAN's split-off energies were typically 5% under the measured ones (in Carrier and Wei, arXiv:cond-mat/0403409), while its gaps are usually too narrow, and its spin splittings have had only one test against measurement (Sakano et al., arXiv:1205.3005)."}, "notes": ["The bands, and so the gap, were made self-consistent with spin–orbit coupling, with no atom moved.", "The crystal has an inversion, which with time reversal keeps every level twofold, so no band's spins are split.", "Coordinates of k are in the reciprocal axes of the conventional cell.", "The remaining notes are on the crystal's structure and ground state.", "In our tests on compounds of Rh, Ir, Pd, Pt or Au with oxygen or a halogen, the gap in r²SCAN was typically 30 to 50% narrower than HSE06's, which may itself be too wide."], "structure": {"cell": {"a": 13.684, "c": 6.468}, "sites": [["Au", "18f", 0.0588, 0.4698, 0.1733], ["O", "18f", 0.0118, 0.5857, 0.1165], ["Cl", "18f", 0.0681, 0.1822, 0.8009]], "relaxed_in": "r²SCAN", "starting_structure": "a measured one from the Crystallography Open Database"}, "values": {"r²SCAN_gap_without_the_coupling_eV": 1.3, "r²SCAN_gap_with_the_coupling_eV": 1.31, "valence_top_at": "near k = (0.4, −0.3, 0.38)", "conduction_bottom_at": "near k = (1, −0.97, 0.06)", "valence_spin_splitting_meV": 0, "valence_spin_splitting_coefficient_α_eV_Å": 0, "conduction_spin_splitting_meV": 0, "conduction_spin_splitting_coefficient_α_eV_Å": 0}, "ground_state": {"method": "r²SCAN", "program": "dft", "energy_above_hull_meV_per_atom": 0, "magnetic_order": "none"}, "notes_on_the_results": {"notes": ["Without the coupling, neither edge is a threefold level that lies clear of the other bands, so no split-off energy is given."]}, "run_times": {"this_property": ["r²SCAN+SOC single point with band energies (18 atoms, 32 k-points, with a search for the band edges over many further k-points): 18 s on 16 vCPUs (AMD EPYC)."]}}